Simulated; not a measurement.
{"formula": "SmAsS", "space_group": "Pnma", "property": "orbital make-up of the electronic states", "method": {"name": "r²SCAN, with Löwdin's projections of the states", "program": "our DFT code", "known_error": "In our tests on 61 crystals, our DFT code and VASP agreed within 0.05 eV on a centre and 1 point on a share nine times in ten, but another choice of orbitals often changes a share by 10 to 60% of itself, and typically moves a centre by 0.1 eV, or by 0.3 for an early metal's d and 0.7 for a metal's p."}, "notes": ["Our DFT code projects the states on free atoms' orbitals, made orthogonal by Löwdin's method, and our own script averages over energy, so counts and shares are approximate.", "A shell's centre is the mean energy of the middle 80% of its filled states, over all its element's atoms, and its marks are the means around their 10% and 90% points. Its count includes its share of the bonds, so a formally empty shell has one too.", "Energies are from the Fermi level, and states are counted down to −17 eV. A shell may have gaps between its marks, so its centre is a mean and needn't be a level. Weight in a distant band can pull a mark far out, and the centre too.", "Densities of states are of both spins, and are converged to about 5%, except beside narrow peaks and in dips. Those at the Fermi level are averaged over about 0.1 eV, so beside a steep edge they take in its tail.", "The rest of the states lies in shells that aren't named, such as most elements' outer s, or in no orbital, as between the atoms. Most metals' empty p shells aren't projected on, so their neighbours' counts and shares take in part of that weight.", "The d shell of Sm is wide enough to take in part of the neighbours' states, so its weight in the filled states and at the Fermi level can be too high.", "The remaining notes are on the crystal's structure and ground state.", "Sm is calculated as trivalent, with its 4f electrons held in the core, so their moment and levels are left out. Its PAW file is pslibrary's, regenerated with an added f projector that was set by agreement with VASP.", "Sm's empty 4f level may really lie below the conduction band, and narrow the gap."], "caution": "The crystal's structure or ground state is in some doubt; see the notes after the results.", "structure": {"cell": {"a": 17.316, "b": 3.872, "c": 3.919}, "sites": [["Sm", "4c", 0.1454, 0.25, 0.2666], ["As", "4c", 0.0016, 0.25, 0.7886], ["S", "4c", 0.3132, 0.25, 0.2641]], "relaxed_in": "r²SCAN", "starting_structure": "a measured one from the Crystallography Open Database"}, "values": {"filled_shells": {"Sm 5d": {"electrons_per_atom": 1.9, "centre_eV": null, "lower_mark_eV": null, "upper_mark_eV": -1.3}, "As 4s": {"electrons_per_atom": 1.7, "centre_eV": -10.8, "lower_mark_eV": -13.3, "upper_mark_eV": -5.4}, "As 4p": {"electrons_per_atom": 3.4, "centre_eV": null, "lower_mark_eV": null, "upper_mark_eV": -1.1}, "S 3p": {"electrons_per_atom": 4.7, "centre_eV": -3.08, "lower_mark_eV": -4.5, "upper_mark_eV": -1.6}}, "states_at_the_fermi_level_per_eV_per_atom": 0.006, "mean_states_per_eV_per_atom_in_ranges_from_the_fermi_level": {"−1.5 to 0 eV": 0.29, "−0.3 to 0 eV": 0.003, "0 to 0.3 eV": 0.014, "0 to 1.5 eV": 0.14}, "shares_at_the_fermi_level_percent": {"As 4p": 43, "Sm 5d": 33, "As 4s": 14, "S 3p": 6, "the rest": 4}, "states_at_the_fermi_level_per_eV_per_atom_of_its_element": {"Sm 5d": 0.006, "As 4s": 0.003, "As 4p": 0.008, "S 3p": 0.001}}, "ground_state": {"method": "r²SCAN", "program": "our DFT code", "energy_above_hull_meV_per_atom": 0, "magnetic_order_without_4f_moments": "none"}, "notes_on_the_results": {"notes": ["Part of Sm 5d lies far down, among the s bands, which pull its lower mark down to −11.6 eV, and can pull its centre too, which comes out at −3.85 eV, so neither is given as a value.", "Part of As 4p lies far down, among the s bands, which pull its lower mark down to −7.6 eV, and can pull its centre too, which comes out at −3.13 eV, so neither is given as a value.", "Within 1.5 eV of the Fermi level the density of states, per eV and atom and averaged over about 0.1 eV, is highest (0.62) at the lower end of that range. Unaveraged, it is under 0.002, as in a gap or a very light band, from about −0.13 to +0.13 eV.", "The remaining notes are on the crystal's structure and ground state.", "The ground state's bands, in r²SCAN, touch or overlap only slightly, and that functional can close a real gap."]}, "run_times": {"this_property": ["Our DFT code, r²SCAN single point with density of states (12 atoms, 192 k-points, 1,156-point k-mesh for the density of states): 31 s on 16 vCPUs (AMD EPYC)."]}}